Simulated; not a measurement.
{"formula": "C11H9ClCuN9", "space_group": "P2_1/m", "property": "magnetic ground state among collinear orders", "method": {"name": "r²SCAN+rVV10", "program": "dft", "known_error": "On insulators without a U in our tests, it told rightly whether a magnet has a net moment or is an antiferromagnet in 124 of 135, missed measured ordered moments by 0.4 μB on average, and gave an order to 9 of 22 that really have none. Its competing phases and elements may have used any of our builds. Put on one zero, their energies agreed within 0.13 meV per atom in nine of ten, but about one magnetic run in fifty ended in another state."}, "notes": ["The moments are spins alone, and a site's is that within a sphere whose radius is about 0.4 of its atom's shortest bond.", "A label such as N1 counts that element's sites, in the structure's order.", "Without a U, the gap in r²SCAN+rVV10 of a compound with moments on an open d shell can be several times too narrow."], "caution": "Some of these results are doubtful; see the notes after them.", "values": {"magnetic_order": "antiferromagnetic", "kind_of_order_is_decided_in_this_method": true, "net_moment_μB_per_formula_unit": 0.0, "site_moments_μB": {"Cu": [0.41, -0.41], "N1": [0.04, -0.04], "N3": [0.04, -0.04], "N4": [0.05, -0.05], "Cl": [0.04, -0.04]}, "list_of_orders": [{"order": "the ground state's order (spins opposed in all of the Cu–Cu pairs at 3.75 Å, all at 8.73 Å and none at 9.99 Å)", "energy_meV_per_magnetic_atom": -3.2}, {"order": "spins opposed in all of the Cu–Cu pairs at 3.75 Å, all at 8.73 Å and all at 9.99 Å (0.3 μB on Cu)", "energy_meV_per_magnetic_atom": -2.6}, {"order": "spins opposed in all of the Cu–Cu pairs at 3.75 Å, none at 8.73 Å and all at 9.99 Å (0.3 μB on Cu)", "energy_meV_per_magnetic_atom": -2.6}, {"order": "parallel spins on Cu (0.3 μB on Cu)", "energy_meV_per_magnetic_atom": 0}]}, "structure": {"cell": {"a": 3.765, "b": 14.744, "c": 11.267, "beta": 93.69}, "sites": [["Cu", "2e", 0.0964, 0.25, 0.2091], ["C", "2e", 0.5398, 0.25, 0.5713], ["C", "4f", -0.0388, 0.0331, 0.8056], ["C", "4f", 0.1117, 0.606, 0.1092], ["C", "4f", 0.112, 0.5938, 0.6608], ["C", "4f", 0.2148, 0.6711, 0.589], ["C", "4f", 0.3785, 0.6679, 0.4819], ["N", "2e", 0.8605, 0.25, 0.3605], ["N", "4f", 0.0974, 0.1146, 0.2497], ["N", "4f", 0.1735, 0.049, 0.1748], ["N", "4f", 0.1419, 0.0555, 0.7102], ["N", "4f", 0.2173, 0.5108, 0.636], ["H", "2e", 0.4057, 0.25, 0.6535], ["H", "4f", 0.2754, 0.581, 0.0402], ["H", "4f", 0.1345, 0.1335, 0.9332], ["H", "4f", 0.2491, 0.6621, 0.156], ["H", "4f", 0.4455, 0.6033, 0.4436], ["Cl", "2e", 0.5349, 0.25, 0.0802]], "relaxed_in": "r²SCAN+rVV10", "starting_structure": "a measured one from the Crystallography Open Database"}, "ground_state": {"method": "r²SCAN+rVV10", "program": "dft", "energy_above_hull_meV_per_atom": 352}, "notes_on_the_results": {"notes": ["By their coarse meshes of k-points, the list's energies can be several meV off.", "The crystal's relaxation moved far from the starting structure.", "Its volume ends 8% smaller than in the measured structure from which it began. The calculation leaves out thermal and zero-point expansion.", "Spins are opposed in all of the Cu–Cu pairs at 3.76 Å. The spins form (101) layers 1.4 to 2.1 Å apart, two up and two down.", "This is the lowest state found from 17 collinear starts. The list's distances and energies, per Cu, are from rougher runs with fewer k-points, on one structure from earlier in the search, far from the final one. With the two compared states relaxed and with the full k-points, this state lies 6.6 meV per Cu below the state whose large Cu spins are parallel. The list leaves out further states, from +0.6 up."]}}